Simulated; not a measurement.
{"formula": "Mn6O11F", "space_group": "P1", "property": "effective masses", "method": {"name": "r²SCAN+U without spin–orbit coupling or phonons, as the bare bands' conductivity masses, averaged over each edge's carriers at 300 K", "program": "The DFT code and BoltzTraP2 26.3.1", "known_error": "We have no test on magnets, whose masses depend strongly on the functional and the U."}, "notes": ["A carrier's mass is the harmonic mean over directions.", "The distance to the next band is the least at one k-point, among the states within 0.1 eV of the edge.", "The moments are held in their order, which a real crystal may have lost at 300 K. Another order, even of nearly the same energy, can halve or double a heavy mass.", "Values are capped at 50 mₑ. A heavier mass is only rough, and the interpolation's noise can make it far too light.", "The calculated cell is nearly 6 copies of a smaller one. That folds the bands, so the next band can be the same one, brought from another wavevector.", "These masses can depend strongly on the U, and with the same U two codes differed by a quarter in one of our tests. Real carriers in such a crystal may hop as small polarons, which are left out.", "The remaining notes are on the crystal's structure and ground state.", "In our tests on oxides, the gap in r²SCAN with a U missed measured ones by 0.5 eV on average, and was about as often too wide as too narrow.", "r²SCAN+U can choose the wrong magnetic order, or give one to a crystal that really has none."], "caution": "Some of these results are doubtful; see the notes after them.", "values": {"electron_mass_mₑ": 1.9, "electron_masses_by_direction_mₑ": {"at 21° from a": 1.0, "at 23° from [1−10]": 2.1, "at 15° from the normal to the ab plane": 12}, "electron_density_of_states_mass_mₑ": 2.7, "effective_density_of_conduction_states_at_300_K_per_cm3": 1.1e+20, "distance_to_the_next_conduction_band_of_its_spin_eV": 0.04, "hole_mass_mₑ": 2.0, "hole_masses_by_direction_mₑ": {"at 6° from [110]": 0.71, "at 4° from [1−10]": 7.8, "normal to the ab plane": "over 50"}, "hole_density_of_states_mass_mₑ": 3.6, "effective_density_of_valence_states_at_300_K_per_cm3": 1.7e+20, "distance_to_the_next_valence_band_of_its_spin_eV": 0.81}, "structure": {"cell": {"a": 4.455, "b": 5.294, "c": 7.296, "alpha": 85.65, "beta": 89.03, "gamma": 88.71}, "sites": [["Mn", "1a", 0, 0, 0], ["Mn", "1a", 0.0022, 0.667, 0.3355], ["Mn", "1a", 0.0168, 0.3438, 0.6729], ["Mn", "1a", 0.4858, 0.1657, 0.3209], ["Mn", "1a", 0.498, 0.8268, 0.6708], ["Mn", "1a", 0.5128, 0.5067, 0.0055], ["O", "1a", 0.1948, 0.7061, 0.1033], ["O", "1a", 0.1962, 0.0337, 0.7703], ["O", "1a", 0.1949, 0.3702, 0.4317], ["O", "1a", 0.307, 0.206, 0.0991], ["O", "1a", 0.3047, 0.8703, 0.434], ["O", "1a", 0.3266, 0.5435, 0.7753], ["O", "1a", 0.6946, 0.4617, 0.2361], ["O", "1a", 0.6994, 0.8003, 0.9008], ["O", "1a", 0.809, 0.2972, 0.9021], ["O", "1a", 0.8114, 0.6393, 0.5663], ["O", "1a", 0.8056, 0.9639, 0.232], ["F", "1a", 0.6832, 0.1363, 0.5569]], "relaxed_in": "r²SCAN+U (U = 1.7 eV on Mn)", "starting_structure": "a calculated one from the Materials Project"}, "ground_state": {"method": "r²SCAN+U", "program": "dft", "energy_above_hull_meV_per_atom": 30, "magnetic_order": "antiferromagnetic", "kind_of_order_is_decided_in_this_method": false}, "notes_on_the_results": {"notes": ["Holes: 0.71 mₑ at 6° from [110], 7.84 at 4° from [1−10] and 4400 normal to the ab plane, with a harmonic mean of 1.96. Their density-of-states mass, with all bands and valleys, is 3.63 mₑ. At the edge's own wavevector, the next band of its spin lies 0.96 eV lower. Among the states within 0.1 eV of the edge, that vertical distance falls to about 0.81 eV.", "The gap of these bands, 0.51 eV, is well under HSE06's, 1.46, but HSE06 can overstate the gaps of such compounds, so either may be the nearer.", "The real crystal may be a metal, without these band edges.", "The remaining notes are on the crystal's structure and ground state.", "The magnetic order is undecided, since the lowest states are too close to rank with confidence.", "Against the structure on which the magnetic orders were first compared, the lowest one's relaxation shifts atoms by up to 0.09 Å."]}, "run_times": {"this_property": ["r²SCAN+U single point with band energies, 6 runs (36 atoms, 280 k-points, spin-polarised): from 3.6 min (bands at 265 k-points) to 9.1 min (bands at 320 k-points) on 16 vCPUs, summing to 35 min.", "BoltzTraP2, band interpolation and Boltzmann transport (36 atoms, 12 bands, 615 irreducible k-points): 7 s on 4 vCPUs (Intel Xeon).", "Together these used 9.4 vCPU-hours."]}}